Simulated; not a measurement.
{"formula": "InP", "space_group": "F-43m", "property": "a dopant's or impurity's charge states, levels and formation energy", "of": {"defect": "B on In's site"}, "series": ["Guests on In's site in InP (F-43m)", "B on In's site in different crystals"], "results": {"r²SCAN+rVV10": {"method": {"name": "r²SCAN+rVV10 supercell at one k-point, searched from several starting structures in PBEsol, corrected for its size, and set against HSE06's band edges, with the energies of the states that are stable or nearly so from a larger supercell of 128 atoms at four k-points", "program": "VASP 6.6.1 for the supercells and the alignment of the band edges, and our DFT code for the host's permittivities, gap in HSE06 and competing phases, with our own scripts for the search, the relaxations and the size correction", "known_error": "As it's run here, against 16 measured levels of s and p elements on a site (12 in Si or Ge), this method was 0.09 eV off on average, or 7% of the gap (34% at worst), where guessing mid-gap is 31% off. That passed our mark. It gave no value for 2 more. The tests of the method as it's run here weren't blind: the calculation, and our rules for which values count, were refined after results on those cases had been seen, though nothing was fitted to them. Formation energies were checked only for 8 interstitial 3d metals in Si, and were 0.43 eV (16%) from measured ones on average, and mostly too low.", "formation_energies": "They are VASP's, all raised by 0.02 eV, which is our DFT code's difference from it on single points at a charge of 0, each with its own elements. That is because VASP's PAW files here are lighter."}, "values": {"host_band_gap_in_HSE06_eV": 1.42, "stable_charges": [0], "transition_levels": [], "formation_energy_with_fermi_level_at_valence_band_top_eV": {"0": 2.04, "-1": 3.92}, "formation_energy_with_fermi_level_in_mid_gap_eV": 2.04, "growth_for_these_energies": {"favours_the_defect": "most", "chemical_potentials_from_elements_at_0_K_eV": {"B": -0.28, "In": 0.0}, "in_equilibrium_with": ["solid BP from the Materials Project"]}}, "bader_charges": {"method": "Bader's partition of r²SCAN+rVV10's density in our DFT code, on VASP's structures and spins, in units of e. They are usually much smaller than formal charges.", "by_the_cell's_charge": {"0": {"guest": 0.52, "atom_that_it_replaces": 0.97, "nearest_neighbours": [{"element": "P", "count": 4, "mean_charge": -0.82, "in_the_perfect_crystal": -0.97}]}}}, "second_code": {"method": "Our DFT code repeated the stable states in r²SCAN+rVV10 as single points on VASP's structures and spins, with its own PAW files and its own energies of the elements. It then searched each for a lower electronic state, with the spin free and the atoms held. The structures, the band edges, any change in a larger supercell and any hydrogen-like estimate are taken from the first calculation, so those aren't checked.", "formation_energy_from_the_elements_in_mid_gap": {"VASP_eV": 1.74, "dft_eV": 1.76, "difference_as_percent": 1.0}, "search_by_charge": {"0": "It found no state more than 0.05 eV lower."}}}, "HSE06": {"method": {"name": "HSE06 supercell at one k-point, with the atoms relaxed from where r²SCAN+rVV10 left them after a search in PBEsol, and corrected for its size, with r²SCAN+rVV10's changes of energy in a larger supercell of 128 atoms at four k-points", "program": "Our DFT code, after the semilocal runs in VASP 6.6.1, with our own scripts for the search, the relaxations and the size correction", "known_error": "As it's run here, against 18 measured levels of s and p elements on a site (13 in Si or Ge), this method was 0.08 eV off on average, or 9% of the gap (36% at worst), and mostly too high, where guessing mid-gap is 32% off. That passed our mark. The tests of the method as it's run here weren't blind: the calculation, and our rules for which values count, were refined after results on those cases had been seen, though nothing was fitted to them."}, "values": {"host_band_gap_eV": 1.42, "stable_charges": [0], "transition_levels": []}}, "DD-RSH-CAM": {"method": {"name": "DD-RSH-CAM supercell at one k-point, with the atoms relaxed from where r²SCAN+rVV10 left them after a search in PBEsol, and corrected for its size, with r²SCAN+rVV10's changes of energy in a larger supercell of 128 atoms at four k-points", "program": "Our DFT code, after the semilocal runs in VASP 6.6.1, with our own scripts for the search, the relaxations and the size correction", "known_error": "As it's run here, against 16 measured levels of s and p elements on a site (13 in Si or Ge), this method was 0.10 eV off on average, or 10% of the gap (42% at worst), and mostly too high, where guessing mid-gap is 31% off. That passed our mark. It gave no value for 2 more. The tests of the method as it's run here weren't blind: the calculation, and our rules for which values count, were refined after results on those cases had been seen, though nothing was fitted to them."}, "values": {"host_band_gap_eV": 1.45, "stable_charges": [0], "transition_levels": []}}}, "agreement": "The functionals r²SCAN+rVV10, HSE06 and DD-RSH-CAM agree that this defect stays neutral, with no donor or acceptor level. These results aren't independent: the hybrids start from r²SCAN+rVV10's structures and spins, or from each other's, and try no other charge, and r²SCAN+rVV10 takes HSE06's band edges.", "formation_energy_from_the_elements_in_mid_gap": {"about": "The guest comes from its element at 0 K, and any atom that it replaces returns to its own, so no compound limits their chemical potentials. The Fermi level is in the middle of HSE06's gap, and each method has its own lowest charge there. The elements have r²SCAN's structures and magnetic orders in each method, but for weak moments and moves worth under 0.05 eV, and any change that r²SCAN found in a larger supercell is added in each. Unless it's noted otherwise, the r²SCAN and rev-vdW-DF2 values are VASP's, shifted by our DFT code's difference from it on single points in r²SCAN. The HSE06 value comes from the same code and supercells as its levels, with no dispersion forces. The rev-vdW-DF2 value comes from single points in VASP on r²SCAN's structures and spins, at each charge within 0.5 eV of the lowest in r²SCAN. HSE06's and rev-vdW-DF2's formation energies haven't been checked against measurements.", "r²SCAN+rVV10": {"program": "VASP, shifted towards our DFT code", "charge": 0, "energy_eV": 1.76}, "HSE06": {"program": "our DFT code", "charge": 0, "energy_eV": 1.75, "by_charge_with_fermi_level_at_valence_band_top_eV": {"0": 1.75}}, "rev-vdW-DF2": {"program": "VASP, shifted towards our DFT code", "charge": 0, "energy_eV": 1.13}, "agreement": {"on_the_sign": "they agree", "spread_eV": 0.63, "spread_as_percent_of_the_mean_size": 41}}, "explaining_quantities": {"about": "These are for the first supercell, and the charges that came out stable, except those whose energy is only an estimate. Each functional relaxes from the last one's structure, and stops once it's predicted to gain under 8 meV more (16 in r²SCAN, after its first step), so distances may be a few hundredths of an Å off its own minimum, or still the last one's. One k-point can split bonds that should be equal, by as much as 6% for a soft centre in a narrow gap, and so a splitting of that size doesn't show a real distortion. A guest's move off its site may be false too. Orbitals are Kohn–Sham ones at the supercell's one k-point, which misses the band edges, and count from that functional's own valence-band top with no correction for the cell's charge, so they aren't transition levels. The nearest atoms needn't all be bonded.", "host_band_edges_on_r²SCAN+rVV10's_structure_with_the_mean_potentials_aligned": {"r²SCAN+rVV10": {"valence_band_top_eV": 0.0, "conduction_band_bottom_eV": 1.07}, "HSE06": {"valence_band_top_eV": -0.24, "conduction_band_bottom_eV": 1.18}}, "host_static_permittivity_in_r²SCAN_principal_values": [12.5, 12.5, 12.5], "r²SCAN+rVV10": {"moments_and_shares": "within VASP's atomic spheres", "nearest_atoms_of_the_replaced_atom_Å": {"P": [2.55, 2.55, 2.55, 2.55]}, "by_charge": {"0": {"nearest_atoms_Å": {"P": [2.1, 2.09, 2.1, 2.11]}, "guest_off_its_site_Å": 0.04, "largest_move_of_a_host_atom_Å": 0.47, "the_cell's_moment_μB": 0, "highest_filled_orbital": {"eV": -0.09, "percent_on_the_guest": 0}, "lowest_empty_orbital": {"eV": 1.62, "percent_on_the_guest": 13}}}}, "HSE06": {"moments_and_shares": "Hirshfeld's and Voronoi's, in our DFT code", "nearest_atoms_of_the_replaced_atom_Å": {"P": [2.55, 2.55, 2.55, 2.55]}, "by_charge": {"0": {"nearest_atoms_Å": {"P": [2.1, 2.1, 2.11, 2.11]}, "guest_off_its_site_Å": 0.04, "largest_move_of_a_host_atom_Å": 0.46, "the_cell's_moment_μB": 0, "highest_filled_orbital": {"eV": -0.14, "percent_on_the_guest": 1}, "lowest_empty_orbital": {"eV": 2.08, "percent_on_the_guest": 10}}}}, "DD-RSH-CAM": {"moments_and_shares": "Hirshfeld's and Voronoi's, in our DFT code", "nearest_atoms_of_the_replaced_atom_Å": {"P": [2.55, 2.55, 2.55, 2.55]}, "by_charge": {"0": {"nearest_atoms_Å": {"P": [2.1, 2.1, 2.11, 2.11]}, "guest_off_its_site_Å": 0.04, "largest_move_of_a_host_atom_Å": 0.47, "the_cell's_moment_μB": 0, "highest_filled_orbital": {"eV": -0.13, "percent_on_the_guest": 1}, "lowest_empty_orbital": {"eV": 2.14, "percent_on_the_guest": 10}}}}}, "structure": {"host": {"relaxed_in": "r²SCAN+rVV10", "relaxed_by": "our DFT code", "cell": {"a": 5.886}, "sites": [["In", "4a", 0, 0, 0], ["P", "4c", 0.25, 0.25, 0.25]], "starting_structure": "a measured one from the Crystallography Open Database"}, "defect_in_r²SCAN+rVV10": {"supercell_vectors_Å": [[-8.829, 0.0, 8.829], [0.0, 8.829, 8.829], [-8.829, 8.829, 0.0]], "the_16_nearest_atoms_from_the_guest_by_charge_Å": {"0": [["P", 1.22, -1.18, -1.23], ["P", -1.23, -1.18, 1.22], ["P", 1.2, 1.25, 1.19], ["P", -1.2, 1.25, -1.2], ["In", -0.01, -2.83, 2.87], ["In", 2.87, -2.83, 0.0], ["In", 0.0, -2.83, -2.88], ["In", -2.88, -2.83, -0.01], ["In", 2.86, 0.05, 2.86], ["In", -2.88, 0.06, 2.87], ["In", -2.87, 0.05, -2.87], ["In", 2.87, 0.06, -2.88], ["In", -0.02, 2.91, 2.86], ["In", 2.86, 2.91, -0.02], ["In", -2.87, 2.91, 0.01], ["In", 0.0, 2.91, -2.87]]}}}, "notes": {"on all the methods": ["Charges from +2 to −4 were calculated, in a supercell of 54 atoms whose images lie 12.5 Å apart. There, at one mean-value k-point, away from Γ, VASP relaxed 39 defect structures with PBEsol, and then, with r²SCAN+rVV10, the best at each charge that the defect held. A relaxation stops, often at its first step in the second functional, once it is predicted to gain under 4 meV more in the first or 8 meV in the second (16 after its first step), and that gain is counted. One that runs out of steps may have up to 50 meV left. The size correction (after Kumagai and Oba) uses a static permittivity of 12.5. Of the structures in PBEsol, 8 began from random distortions, at charges of 0 and −1. Where PBEsol left other forms near the best there, the lowest few were relaxed in r²SCAN+rVV10 too. That stage found no clearly lower state that is counted.", "An electron that might trap itself beside it wasn't sought.", "Only the nearest neighbours are listed, so longer bonds may be left out.", "Every value leaves out spin–orbit coupling, which in r²SCAN+rVV10 narrows the host's gap by 0.03 eV (3%).", "The host was relaxed with its symmetry kept. On a coarser k-mesh that both codes took, VASP's gap with the supercell's PAW files differs from our DFT code's in HSE06 by −0.004 eV (−0.2%), and in DD-RSH-CAM by −0.016 eV (−1.1%).", "DD-RSH-CAM's share of exact exchange comes from the electronic permittivity in r²SCAN, and wasn't made self-consistent. Fitted to the screening in the random-phase approximation on r²SCAN's bands, its inverse range is 1.20 Å⁻¹.", "The search can still miss a lower structure. In 91 settled defects of a random sample, twelve further random starting structures at each charge that they held lowered the least energy at some Fermi level by over 0.1 eV in 11, in r²SCAN's first supercell. The median of those falls was 0.4 eV (17% of the gap), and the largest 1.9 eV. Counting unstable charges too, 27 of 424 states fell by over 0.1 eV. This record's values include no such further random structures.", "To scale any error here, 0.1 eV is 7.1% of this crystal's gap in HSE06. The tests and other runs of ours that the methods' notes cite mostly used earlier builds of the programs."], "on r²SCAN+rVV10": ["Aligned by the mean electrostatic potential, HSE06's valence-band top lies 0.24 eV below r²SCAN+rVV10's, and its conduction-band bottom 0.11 eV above r²SCAN+rVV10's, whose gap is 1.07 eV with the supercell's settings. Unless it is said below, a deep level stays put while those edges move, so its depth changes by that edge's shift.", "With r²SCAN+rVV10, VASP also relaxed the states that are stable or nearly so in a larger supercell, of 128 atoms whose images lie 16.6 Å apart, and corrected them likewise. That changed their energies by −0.25 eV at 0. In that cell they and the perfect crystal were last relaxed with four k-points in place of one, which by itself changed their energies by up to 0.01 eV. The results include those changes, while the structures are the first cell's. Any other charge takes the change of the nearest one that was repeated. Counting from the valence-band top, the first cell alone gave no level in the gap. A still larger cell might move the formation energy by up to as much again, either way.", "The defect is neutral at every Fermi level, with no level in the gap. No positive state was found to be stable in the gap (though the crossing (+2/0) lies only 0.43 eV inside the valence band). No negative state was found to be stable in the gap (though the crossing (0/−1) lies only 0.47 eV inside the conduction band).", "At a charge of 0, it has 4 P at 2.10 Å, where In had 4 P at 2.55 Å.", "These numbers aren't settled, and are only for information. With the Fermi level at the valence-band top, the formation energy came out at 2.89 eV at a charge of +2.", "With the Fermi level at the valence-band top, the formation energy is 6.11 eV at a charge of −2, 8.71 eV at −3 and 11.43 eV at −4. By these runs those charges are never stable, and in a larger cell the defect may not keep them.", "The chemical potentials rest on energies at 0 K in r²SCAN+rVV10, by our DFT code, of the elements, the host and any competing phases, each relaxed within its symmetry and searched for lower magnetic states in small cells. Those phases were picked from lists of known and predicted crystals by earlier calculations and learned potentials' estimates, so one may have been missed. Unmeasured cells that seem to be only the host with a little of the guest weren't counted.", "The formation energy depends only on the difference between the two chemical potentials, and other pairs may give the same."], "on HSE06": ["Our DFT code then relaxed the perfect cell and six of the defect's structures in HSE06, on the same lattice but without dispersion forces. The perfect cell's atoms hardly moved. The valence-band top is the perfect cell's highest level, moved by HSE06's step from its k-point to the true top, and the gap of 1.4 eV is HSE06's by our DFT code.", "At each structure's end our DFT code searched for a lower electronic state, with the net spin free. The atoms were held in that search, so it can miss a state that is lower only once they have moved. For the states that count it found none more than 0.03 eV lower.", "With r²SCAN+rVV10, VASP also relaxed the states that are stable or nearly so in a larger supercell, of 128 atoms whose images lie 16.6 Å apart, and corrected them likewise. That changed their energies by −0.25 eV at 0. In that cell they and the perfect crystal were last relaxed with four k-points in place of one, which by itself changed their energies by up to 0.01 eV. HSE06 wasn't run in that cell, and its energies at those charges are given the same changes. Any other charge takes the change of the nearest one that was repeated.", "The defect is neutral at every Fermi level, with no level found in the gap. No positive state was found to be stable in the gap (though the crossing (+2/0) lies only 0.37 eV inside the valence band). No negative state was found to be stable in the gap.", "Counting from the valence-band top, the study from r²SCAN+rVV10's energies, in the same gap, has no level in the gap.", "At a charge of 0, it has 4 P at 2.11 Å, where In had 4 P at 2.55 Å.", "At a charge of +2 it can rearrange, but the best such structure that was found misses being stable by 0.74 eV where it comes nearest: it has 4 P at 2.04 Å, where In had 4 P at 2.55 Å, and 2 P atoms have moved 1.0 Å towards the defect's site, and two P have formed a bond of 2.20 Å.", "The defect's own relaxation in HSE06 gained 0.01 eV at +2, 0.01 eV at 0, 0.00 eV at −1, 0.01 eV at −2, 0.01 eV at −3 and 0.01 eV at −4."], "on DD-RSH-CAM": ["Our DFT code then relaxed the perfect cell and six of the defect's structures in DD-RSH-CAM, on the same lattice but without dispersion forces. The perfect cell's atoms hardly moved. The valence-band top is the perfect cell's highest level, moved by DD-RSH-CAM's step from its k-point to the true top, and the gap of 1.5 eV is DD-RSH-CAM's by our DFT code. DD-RSH-CAM's share of exact exchange falls from 100% at short range to 10% at long range, which is the inverse of the crystal's electronic permittivity, and is half way between at 0.4 Å.", "At each structure's end our DFT code searched for a lower electronic state, with the net spin free. The atoms were held in that search, so it can miss a state that is lower only once they have moved. For the states that count it found none more than 0.03 eV lower.", "With r²SCAN+rVV10, VASP also relaxed the states that are stable or nearly so in a larger supercell, of 128 atoms whose images lie 16.6 Å apart, and corrected them likewise. That changed their energies by −0.25 eV at 0. In that cell they and the perfect crystal were last relaxed with four k-points in place of one, which by itself changed their energies by up to 0.01 eV. DD-RSH-CAM wasn't run in that cell, and its energies at those charges are given the same changes. Any other charge takes the change of the nearest one that was repeated.", "The defect is neutral at every Fermi level, with no level found in the gap. No positive state was found to be stable in the gap (though the crossing (+2/0) lies only 0.34 eV inside the valence band). No negative state was found to be stable in the gap.", "Counting from the valence-band top, the study from r²SCAN+rVV10's energies, in HSE06's gap of 1.4 eV, has no level in the gap.", "At a charge of 0, it has 4 P at 2.10 Å, where In had 4 P at 2.55 Å.", "At a charge of +2 it can rearrange, but the best such structure that was found misses being stable by 0.68 eV where it comes nearest: it has 4 P at 2.04 Å, where In had 4 P at 2.55 Å, and lies 0.3 Å off the site, and 2 P atoms have moved 1.0 Å towards the defect's site, and two P have formed a bond of 2.20 Å.", "The defect's own relaxation in DD-RSH-CAM gained 0.01 eV at +2, 0.00 eV at 0, 0.00 eV at −1, 0.01 eV at −2, 0.01 eV at −3 and 0.01 eV at −4."]}, "run_times": ["HSE06 single point, with a search for lower states, in our DFT code (54 atoms): 10 s on one H200.", "HSE06 relaxation, with a search for lower states, in our DFT code, 7 runs (54 atoms): 11 to 26 s each on one H200.", "HSE06 band edges of the host in our DFT code (2 atoms): 5 s on 16 vCPUs (AMD EPYC).", "DD-RSH-CAM single point, with a search for lower states, in our DFT code (54 atoms): 14 s on one H200.", "DD-RSH-CAM relaxation, with a search for lower states, in our DFT code, 7 runs (54 atoms): 10 to 23 s each on one H200.", "DD-RSH-CAM band edges of the host in our DFT code (2 atoms): 6 s on 16 vCPUs (AMD EPYC).", "HSE06 single point of a reference in our DFT code, 2 runs (1 to 12 atoms): 15 to 18 s each on 8 vCPUs (AMD EPYC).", "r²SCAN+rVV10 single point, with a search for lower states, in our DFT code, 2 runs (54 atoms): 31 s each on 8 vCPUs (AMD EPYC).", "r²SCAN+rVV10 single point of a reference in our DFT code, 2 runs (1 to 12 atoms): 3 s each on 8 vCPUs (AMD EPYC)."]}